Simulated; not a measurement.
{"reaction": "[MoO₂(OH)₂(H₂O)] + C₉H₇NO ⇌ [MoO₂(C₉H₆NO)(OH)(H₂O)] + H₂O", "what": "Exchange of hydroxide, oxide or water for C₉H₇NO, to give Mo(VI) with 1 × 8-hydroxyquinolinate, at a net charge of 0", "ligand": {"name": "8-hydroxyquinolinate", "as_a_neutral_molecule": "C₉H₇NO", "SMILES_without_its_movable_protons,_and_with_its_donors_numbered": "[O-:1]c1cccc2ccc[n:2]c12"}, "about": "An equilibrium in water at 25 °C and infinite dilution, of the sort that decides what wet etches, cleans and polishes dissolve and keep in solution. A complex here has one central atom, and is given in its lowest form found, with whatever number of bound waters that has. Ions and ligands are crossed to fill series, so many of these species would really precipitate, polymerise or react further, or form too slowly to be seen, and none of that is considered.", "series": ["Exchange of hydroxide, oxide or water for C₉H₇NO, to give M(VI) with 1 × 8-hydroxyquinolinate, at a net charge of 0", "Exchange of hydroxide, oxide or water for L, with a charge of 0, to give Mo(VI) with 1 × L, at a net charge of 0", "Exchange of hydroxide, oxide or water for C₉H₇NO, to give Mo(VI) with n × 8-hydroxyquinolinate, at a net charge of 0", "Exchange of hydroxide, oxide or water for C₉H₇NO, to give Mo(VI) with 1 × 8-hydroxyquinolinate, at a net charge of q"], "method": {"solvent": "There are two models of the water, both inside a continuum. The fuller one gives each solute 12 explicit outer waters, beyond any that are bound to its centre. The other has no outer waters. The continuum has no hydrogen bonds, and hydrates small or highly charged ions too weakly, so without outer waters a reaction that neutralises charge is often too favourable by many powers of ten.", "structures": "The learned potential OrbMol-v2, with a cheap continuum and corrections from DFT, searched the number of bound waters, the donors, the protons' places, the shape and the conformation. The lowest forms were then relaxed in B3LYP-D4 by PySCF, in C-PCM water with SMD's radii, with def2-SVP on H to F, def2-TZVP on heavier atoms (less the main groups' f functions), and diffuse functions on N, chalcogens and halogens. They were ranked by their free energy in ωB97M-V, the main method, less 8 kJ/mol for each bound water, which is our estimate of its gain from outer waters. The lowest was given outer waters, as were any close second and any likely form with one or two more bound waters, which may last only among outer ones. The lowest of those was then taken, by that method and the potential's vibrations, or by DFT's own where those were in doubt. It's used in every method. The model with no outer waters uses the form from which that cluster was begun, which needn't be its own lowest. Except under its clusters, a species is described below as it is with no outer waters.", "outer_waters": "The learned potential searched about 250 arrangements of the outer waters on that form, and B3LYP-D4 relaxed the whole of the likeliest cluster in which the solute keeps its protons and ligands. Its vibrations are from one-sided differences of DFT's forces, less the potential's estimate of their anharmonic error. A solute X has the chemical potential of X(H₂O)₁₂, less that of (H₂O)₁₂ at a twelfth of the liquid's concentration. One minimum so stands for the liquid's many arrangements. Bound waters may come off as it relaxes, which leaves more than 12 outer ones, and those further ones are subtracted at water's own chemical potential. The solute's conformation isn't searched again among the waters, so it may keep an inner hydrogen bond that they would really open. A free ligand, or an ion with only water's ligands, usually has the mean of two or three independent searches. Any CCSD(T) value with outer waters is ωB97M-V's, plus what CCSD(T) changes in the reaction without them, in which each proton is for this counted as H₃O⁺ less H₂O. There is none if a species has another form among the waters.", "free_energies": "All methods share the terms for nuclear motion: a rigid rotor with B3LYP-D4's unscaled harmonic vibrations, from differences of its forces, with Grimme's free-rotor entropy for modes under about 100 cm⁻¹. Small imaginary wavenumbers, which waters' nearly free turns often give, count as real. The terms include the spin's multiplicity and the symmetry number, which for a complex and its clusters is that of its donors on the nearest ideal polyhedron, halved if it's chiral and its ligand isn't. A linear complex has the whole molecule's, if that is larger. Other forms, conformers and orbital degeneracy aren't counted. Solutes are at 1 mol/L, and water is the pure liquid.", "stand_ins": "So it searched again, with a closed-shell element standing in for the centre, for the outer waters of [MoO₂(OH)₂(H₂O)], and for the outer waters of [MoO₂(C₉H₆NO)(OH)(H₂O)]. DFT relaxed both results with the real element, and the second was taken if it was clearly lower or a new form.", "energies": "Final energies are single points by PySCF, in the def2-TZVPD basis with density fitting, in SMD's continuum of water at 25 °C, with SMD18's radii for Br and I and at least 2 Å for each metal. Elements past Kr have def2's scalar-relativistic core potentials, and there is no other relativity, no spin–orbit coupling and no counterpoise correction. The second continuum is C-PCM, with 1.2 times the van der Waals radii (1.32 Å for H, and at least 2.4 Å for metals) and no surface tensions. The values in a vacuum are on the same structures. There most ions with two or more negative charges don't bind their last electrons, which only the basis holds in.", "water": "With outer waters, a water molecule's chemical potential is the step from (H₂O)₁₂ to (H₂O)₁₃, by the means of about 16 searches of each. Without them, it's that of one molecule in the continuum, at 55.34 mol/L.", "properties": "Charges, spins and Wiberg's bond orders are of ωB97M-V's orbitals in SMD, in intrinsic atomic orbitals that are built on the free atoms' Hartree–Fock orbitals. The frontier levels are that calculation's too, where the lowest empty one is often a diffuse state, and the dipole is about the centre of mass.", "tests": "Of 464 species that were searched again with twice the starts, 13 came out over 14 kJ/mol lower with outer waters, which is 2.5 powers of ten in a constant, and 13 as much higher. The largest fall was 25 kJ/mol. Of 925 searches of outer waters on ions that had several, 1 ended over 25 kJ/mol above their middle one, or the lower of two. Such a stray is left out, but wouldn't be noticed in a complex with a ligand, which nearly always has only one. In 189 reactions with no outer waters, ωB97M-V/def2-QZVPPD was 2.9 kJ/mol from the main method on average (4.2% of their free energies' mean size). In 189 reactions with no outer waters, ωB97M-V by Psi4 was 0.9 kJ/mol from the main method on average (1.3% of their free energies' mean size).", "runs": "The runs below include those on rival forms, whose warnings needn't apply to the forms that are used."}, "results": [{"model": "with 12 outer waters", "equation": "[MoO₂(OH)₂(H₂O)] + C₉H₇NO ⇌ [MoO₂(C₉H₆NO)(OH)(H₂O)] + H₂O", "known_error": "We found too few measured constants of this sort to check it. As a rough guide, this is the check of our binding constants. Against 553 binding constants that were measured, or follow from measured constants, ωB97M-V's values with 12 outer waters were 2.5 powers of ten off on average (50% of their mean size), with a mean error of +1.8.", "scatter": "Independent searches of one solute's outer waters scatter by about 6 kJ/mol, which here is a standard deviation of about 1.4 in the value.", "log₁₀ K of exchange": {"ωB97M-V": 9.1, "PBE0-D3(BJ)": 7.1, "r²SCAN-D4": 7.0}, "agreement": "The 3 methods agree in sign, and span 2.1, or 23% of ωB97M-V's value. They share the structures and the model of the water, whose errors aren't in that spread."}, {"model": "with no outer waters", "equation": "[MoO₂(OH)₂(H₂O)] + C₉H₇NO ⇌ [MoO₂(C₉H₆NO)(OH)(H₂O)] + H₂O", "known_error": "We found too few measured constants of this sort to check it. As a rough guide, this is the check of our binding constants. Against 553 binding constants that were measured, or follow from measured constants, ωB97M-V's values with no outer waters were 9.3 powers of ten off on average (185% of their mean size), with a mean error of +9.3.", "log₁₀ K of exchange": {"ωB97M-V": 5.5, "PBE0-D3(BJ)": 5.9, "r²SCAN-D4": 6.3, "LC-ωPBE-D3(BJ)": 6.6}, "agreement": "The 4 methods agree in sign, and span 1.1, or 20% of ωB97M-V's value. They share the structures and the model of the water, whose errors aren't in that spread.", "in_another_continuum": {"ωB97M-V in C-PCM": 7.3}}], "free_energy's_parts_kJ_per_mol": {"ωB97M-V energy in a vacuum": -57.5, "ωB97M-V SMD solvation": 3.1, "B3LYP-D4 nuclear motion, with spin and symmetry": 23.1, "total with no outer waters": -31.3, "ωB97M-V change to the model with outer waters": -20.5, "total with 12 outer waters": -51.7}, "species": [{"species": "[MoO₂(OH)₂(H₂O)]", "spin": "singlet", "coordination_number": 5, "shape": "distorted trigonal bipyramidal", "opposite_each_other": ["H₂O and O"], "bonds_to_the_centre": [{"donor": "O", "B3LYP-D4_lengths_Å": [1.7, 1.703], "ωB97M-V_bond_orders": [1.75, 1.68]}, {"donor": "OH", "B3LYP-D4_lengths_Å": [1.896, 1.897], "ωB97M-V_bond_orders": [0.8, 0.8]}, {"donor": "H₂O", "B3LYP-D4_lengths_Å": [2.483], "ωB97M-V_bond_orders": [0.14]}], "ωB97M-V_charges_e": {"Mo": 1.93, "O, on average": -0.63, "OH, on average": -0.39, "H₂O": 0.1}, "most_positive_proton": {"on": "O", "ωB97M-V_charge_e": 0.43, "B3LYP-D4_bond_length_Å": 0.971}, "ωB97M-V_levels_eV": {"highest filled": -11.196, "lowest empty": 0.038}, "ωB97M-V_dipole_D": 10.47, "ωB97M-V_SMD_solvation_energy_kJ_per_mol": -120.3, "B3LYP-D4_zero_point_energy_kJ_per_mol": 149.5, "symmetry_number": 1, "searched": {"relaxations by the learned potential": 264, "constitutions ranked by DFT": 19, "forms that DFT began to relax": 7}, "other_forms": [{"form": "[MoO₂(OH)₂]", "spin": "singlet", "shape": "tetrahedral", "donors": {"O": 2, "OH": 2}, "free_energy_above_it_with_no_outer_waters_kJ_per_mol": {"ωB97M-V": -6.1, "PBE0-D3(BJ)": -9.2, "r²SCAN-D4": -2.3, "LC-ωPBE-D3(BJ)": -9.4}}, {"form": "[MoO₂(OH)₂(H₂O)₂]", "spin": "singlet", "shape": "octahedral", "donors": {"O": 2, "OH": 2, "H₂O": 2}, "free_energy_above_it_with_no_outer_waters_kJ_per_mol": {"ωB97M-V": 10.7, "PBE0-D3(BJ)": 14.3, "r²SCAN-D4": 7.0, "LC-ωPBE-D3(BJ)": 12.9}}], "forms_compared_with_outer_waters": {"about": "Each is from its own search, and as DFT left it. Their free energies are by ωB97M-V and the learned potential's vibrations, and are unsure by about 10 kJ/mol. ", "forms": [{"form": "[MoO₂(OH)₂(H₂O)]", "spin": "singlet", "shape": "trigonal bipyramidal", "donors": {"O": 2, "OH": 2, "H₂O": 1}, "free_energy_kJ_per_mol": 0}, {"form": "[MoO₂(OH)₂(H₂O)₂]", "spin": "singlet", "shape": "octahedral", "donors": {"O": 2, "OH": 2, "H₂O": 2}, "free_energy_kJ_per_mol": 9}]}, "its_clusters_with_outer_waters": [{"hydrogen_bonds_given_to_the_outer_waters": 4, "hydrogen_bonds_taken_from_them": 5, "ωB97M-V_charge_on_them_e": 0.09, "B3LYP-D4_bonds_to_the_centre_Å": {"O": [1.704, 1.709], "OH": [1.871, 1.904], "H₂O": [2.471]}, "ωB97M-V_chemical_potential_less_that_with_no_outer_waters_kJ_per_mol": 11.8}, {"hydrogen_bonds_given_to_the_outer_waters": 4, "hydrogen_bonds_taken_from_them": 5, "ωB97M-V_charge_on_them_e": 0.13, "B3LYP-D4_bonds_to_the_centre_Å": {"O": [1.706, 1.715], "OH": [1.875, 1.879], "H₂O": [2.465]}, "ωB97M-V_chemical_potential_less_that_with_no_outer_waters_kJ_per_mol": 10.9}]}, {"species": "C₉H₇NO", "spin": "singlet", "the_ligands'_movable_protons_are_on": {"phenolic O": 1}, "most_positive_proton": {"on": "O", "ωB97M-V_charge_e": 0.407, "B3LYP-D4_bond_length_Å": 0.98}, "ωB97M-V_most_negative_donor's_charge_e": -0.56, "ωB97M-V_levels_eV": {"highest filled": -8.234, "lowest empty": 0.318}, "ωB97M-V_dipole_D": 4.21, "ωB97M-V_SMD_solvation_energy_kJ_per_mol": -22.0, "B3LYP-D4_zero_point_energy_kJ_per_mol": 367.7, "symmetry_number": 1, "searched": {"relaxations by the learned potential": 132, "constitutions ranked by DFT": 2, "forms that DFT began to relax": 4}, "its_clusters_with_outer_waters": [{"hydrogen_bonds_given_to_the_outer_waters": 1, "hydrogen_bonds_taken_from_them": 3, "ωB97M-V_charge_on_them_e": -0.1, "ωB97M-V_chemical_potential_less_that_with_no_outer_waters_kJ_per_mol": 27.9}, {"hydrogen_bonds_given_to_the_outer_waters": 1, "hydrogen_bonds_taken_from_them": 4, "ωB97M-V_charge_on_them_e": -0.1, "ωB97M-V_chemical_potential_less_that_with_no_outer_waters_kJ_per_mol": 25.1}, {"hydrogen_bonds_given_to_the_outer_waters": 1, "hydrogen_bonds_taken_from_them": 3, "ωB97M-V_charge_on_them_e": -0.1, "ωB97M-V_chemical_potential_less_that_with_no_outer_waters_kJ_per_mol": 20.0}]}, {"species": "[MoO₂(C₉H₆NO)(OH)(H₂O)]", "spin": "singlet", "coordination_number": 6, "shape": "distorted octahedral", "opposite_each_other": ["H₂O and O", "O and ring N of C₉H₆NO", "OH and phenolic O of C₉H₆NO"], "bonds_to_the_centre": [{"donor": "phenolic O of C₉H₆NO", "B3LYP-D4_lengths_Å": [2.001], "ωB97M-V_bond_orders": [0.58]}, {"donor": "ring N of C₉H₆NO", "B3LYP-D4_lengths_Å": [2.327], "ωB97M-V_bond_orders": [0.27]}, {"donor": "O", "B3LYP-D4_lengths_Å": [1.704, 1.716], "ωB97M-V_bond_orders": [1.74, 1.67]}, {"donor": "OH", "B3LYP-D4_lengths_Å": [1.915], "ωB97M-V_bond_orders": [0.77]}, {"donor": "H₂O", "B3LYP-D4_lengths_Å": [2.421], "ωB97M-V_bond_orders": [0.15]}], "ωB97M-V_charges_e": {"Mo": 1.85, "C₉H₆NO": -0.32, "OH": -0.4, "O, on average": -0.62, "H₂O": 0.11}, "most_positive_proton": {"on": "O", "ωB97M-V_charge_e": 0.433, "B3LYP-D4_bond_length_Å": 0.971}, "ωB97M-V_levels_eV": {"highest filled": -8.3, "lowest empty": -0.322}, "ωB97M-V_dipole_D": 14.52, "ωB97M-V_SMD_solvation_energy_kJ_per_mol": -108.4, "B3LYP-D4_zero_point_energy_kJ_per_mol": 458.9, "symmetry_number": 0.5, "searched": {"relaxations by the learned potential": 176, "constitutions ranked by DFT": 27, "forms that DFT began to relax": 9}, "other_forms": [{"form": "[MoO₂(C₉H₆NO)(OH)]", "spin": "singlet", "shape": "trigonal bipyramidal", "donors": {"phenolic O of C₉H₆NO": 1, "ring N of C₉H₆NO": 1, "O": 2, "OH": 1}, "free_energy_above_it_with_no_outer_waters_kJ_per_mol": {"ωB97M-V": 0.9, "PBE0-D3(BJ)": -2.5, "r²SCAN-D4": 5.1, "LC-ωPBE-D3(BJ)": -2.6}}, {"form": "[MoO₃(C₉H₇NO)]", "spin": "singlet", "shape": "tetrahedral", "donors": {"phenolic O of C₉H₇NO": 1, "O": 3}, "the_ligands'_movable_protons_are_on": {"ring N": 1}, "free_energy_above_it_with_no_outer_waters_kJ_per_mol": {"ωB97M-V": 18.5, "PBE0-D3(BJ)": 9.9, "r²SCAN-D4": 19.2, "LC-ωPBE-D3(BJ)": 14.5}}], "B3LYP-D4_harmonic_wavenumbers_cm⁻¹": "51 71 86 141 157 166 172 193 199 210 235 244 272 292 312 330 366 402 441 455 482 510 539 579 581 604 609 643 654 727 772 778 811 820 866 901 926 927 962 989 1016 1032 1056 1074 1120 1143 1180 1247 1250 1298 1370 1406 1443 1454 1501 1544 1583 1631 1640 1666 3189 3198 3203 3209 3214 3223 3753 3764 3830", "B3LYP-D4_atoms_Å": "Mo 0.000 0.000 0.000; O 0.795 -0.527 -1.759; C 0.074 -0.966 -2.798; C 0.606 -1.376 -4.009; C -0.264 -1.818 -5.039; C -1.638 -1.847 -4.878; C -2.209 -1.426 -3.647; C -3.596 -1.401 -3.347; C -4.021 -0.962 -2.107; C -3.071 -0.540 -1.150; N -1.770 -0.560 -1.403; C -1.334 -0.991 -2.617; H 1.687 -1.361 -4.162; H 0.174 -2.142 -5.986; H -2.293 -2.189 -5.682; H -4.315 -1.726 -4.102; H -5.081 -0.930 -1.851; H -3.378 -0.179 -0.167; O -1.403 0.796 1.033; O 0.034 -1.503 0.802; O 1.410 0.854 0.478; O -0.449 2.025 -1.249; H -1.638 1.709 0.799; H 0.349 2.379 -1.674; H -1.115 1.975 -1.954", "its_clusters_with_outer_waters": [{"hydrogen_bonds_given_to_the_outer_waters": 3, "hydrogen_bonds_taken_from_them": 2, "ωB97M-V_charge_on_them_e": 0.12, "B3LYP-D4_bonds_to_the_centre_Å": {"phenolic O of C₉H₆NO": [2.028], "ring N of C₉H₆NO": [2.329], "O": [1.706, 1.727], "OH": [1.881], "H₂O": [2.36]}, "ωB97M-V_chemical_potential_less_that_with_no_outer_waters_kJ_per_mol": 6.2}], "the_first_cluster's_B3LYP-D4_atoms_Å": "Mo 0.000 0.000 0.000; O 1.137 -0.392 -1.633; C 0.620 -0.784 -2.803; C 1.366 -1.038 -3.942; C 0.709 -1.460 -5.128; C -0.664 -1.617 -5.190; C -1.453 -1.347 -4.039; C -2.867 -1.454 -3.972; C -3.520 -1.160 -2.789; C -2.772 -0.751 -1.661; N -1.453 -0.649 -1.700; C -0.793 -0.936 -2.852; H 2.451 -0.922 -3.919; H 1.316 -1.663 -6.013; H -1.154 -1.941 -6.110; H -3.425 -1.768 -4.857; H -4.605 -1.231 -2.709; H -3.261 -0.502 -0.718; O -1.558 0.684 0.803; O -0.027 -1.570 0.667; O 1.290 0.831 0.792; O -0.306 1.916 -1.342; H -1.810 1.644 0.679; H 0.518 2.417 -1.563; H -0.922 2.557 -0.915; O -2.015 3.245 0.276; H -2.918 3.617 0.140; H -1.506 3.871 0.850; O -3.274 -2.291 1.712; H -4.137 -2.661 1.949; H -2.765 -3.058 1.355; O -0.348 4.758 1.808; H -0.301 5.698 1.578; H 0.501 4.368 1.478; O 4.966 0.944 0.462; H 4.876 1.817 0.919; H 5.916 0.837 0.305; O 2.023 3.240 -1.859; H 2.144 3.790 -2.647; H 2.665 2.479 -1.936; O 4.515 3.343 1.724; H 3.580 3.489 1.433; H 5.016 4.078 1.340; O -2.041 -4.379 -2.015; H -1.200 -4.349 -2.530; H -2.573 -3.641 -2.349; O -1.784 -4.391 0.699; H -1.864 -4.387 -0.288; H -2.138 -5.249 0.975; O 3.518 1.024 -1.880; H 4.034 0.978 -1.039; H 2.744 0.434 -1.749; O 1.911 3.511 0.879; H 1.979 3.641 -0.094; H 1.678 2.556 0.945; O 0.346 -4.413 -3.399; H 0.382 -3.685 -4.042; H 0.390 -5.216 -3.940; O -4.574 4.158 -0.146; H -4.654 4.737 -0.922; H -4.934 4.683 0.586"}], "run_times": ["a search by a learned potential (OrbMol-v2, with a cheap continuum), with single points by B3LYP-D4 in C-PCM water in PySCF, 3 runs (3 to 18 atoms): 18 to 167 s each on 8 vCPUs (AMD EPYC).", "relaxation of the likeliest forms by B3LYP-D4 in C-PCM water, in PySCF, 3 runs (13 to 18 atoms): 57 to 138 s each on 8 vCPUs (AMD EPYC, Intel Xeon).", "a search by a learned potential (OrbMol-v2, with a cheap continuum), with single points and forces by B3LYP-D4 in C-PCM water in PySCF, 2 runs (16 to 31 atoms): 176 to 2,033 s each on 8 vCPUs (AMD EPYC, Intel Xeon).", "relaxation of the likeliest forms by B3LYP-D4 in C-PCM water, in PySCF (3 atoms): 17 s on 4 vCPUs (AMD EPYC).", "vibrations by B3LYP-D4 in C-PCM water, in PySCF, 3 runs (3 to 10 atoms): 5 to 217 s each on 4 vCPUs (AMD EPYC).", "def2-TZVPD single points in PySCF, in four functionals in SMD water, and in ωB97M-V also in C-PCM and a vacuum, 8 runs (3 to 18 atoms): 11 to 536 s each on 4 vCPUs (AMD EPYC).", "vibrations by B3LYP-D4 in C-PCM water, in PySCF, 5 runs (13 to 25 atoms): 215 to 1,021 s each on 16 vCPUs (AMD EPYC).", "a search for forms with more bound waters by a learned potential (OrbMol-v2, with a cheap continuum), with single points by B3LYP-D4 in C-PCM water in PySCF, 2 runs (16 to 28 atoms): 39 to 128 s each on 8 vCPUs (AMD EPYC, Intel Xeon).", "a search of outer waters by a learned potential (OrbMol-v2, with a cheap continuum), 8 runs (46 to 61 atoms): 706 to 1,571 s each on 32 vCPUs (AMD EPYC, Intel Xeon).", "relaxation with outer waters by B3LYP-D4 in C-PCM water, in PySCF, 11 runs (46 to 54 atoms): 554 to 1,346 s each on 16 vCPUs (AMD EPYC, Intel Xeon).", "a search of outer waters by a learned potential (OrbMol-v2, with a cheap continuum), with a closed-shell stand-in for the centre, 5 runs (46 to 61 atoms): 725 to 1,272 s each on 32 vCPUs (AMD EPYC, Intel Xeon).", "def2-TZVPD single points in PySCF, in three functionals in SMD water, 4 runs (46 to 49 atoms): 885 to 1,210 s each on 16 vCPUs (AMD EPYC, Intel Xeon).", "vibrations with outer waters by B3LYP-D4 in C-PCM water, in PySCF, 13 runs (46 to 61 atoms): 984 to 5,672 s each on 32 vCPUs (AMD EPYC, Intel Xeon).", "def2-TZVPD single points in PySCF, in three functionals in SMD water, 4 runs (54 to 61 atoms): 693 to 1,955 s each on 32 vCPUs (AMD EPYC, Intel Xeon).", "relaxation of the likeliest forms by B3LYP-D4 in C-PCM water, in PySCF (28 atoms): 1,202 s on 16 vCPUs (AMD EPYC).", "def2-TZVPD single points in PySCF, in four functionals in SMD water, and in ωB97M-V also in C-PCM and a vacuum, 4 runs (22 to 25 atoms): 695 to 1,273 s each on 8 vCPUs (AMD EPYC, Intel Xeon).", "relaxation with outer waters by B3LYP-D4 in C-PCM water, in PySCF, 2 runs (61 atoms): 1,317 to 1,423 s each on 32 vCPUs (Intel Xeon)."]}